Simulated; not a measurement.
{"formula": "Cs2AgAlCl6", "space_group": "P-3m1", "property": "electric field gradients and quadrupole couplings", "method": {"name": "r²SCAN+rVV10", "program": "dft", "known_error": "In our tests on 74 crystals, 83 quadrupole couplings of various elements lay typically 10% from the measured ones, and within 25% four times in five, though small ones can be far off."}, "notes": ["The gradients are for atoms at rest. Vzz is the tensor's principal value of largest size. A coupling is the size of eQVzz/h, for the isotope's tabulated quadrupole moment Q (Stone, IAEA, INDC(NDS)-0833, 2021).", "The remaining notes are on the crystal's structure and ground state.", "r²SCAN+rVV10 puts Cu's and Ag's filled d levels too high, so such a compound's gap is typically 1 to 2 eV too narrow, and can close."], "caution": "The crystal's structure or ground state is in some doubt; see the notes after the results.", "structure": {"cell": {"a": 7.08, "c": 6.44}, "sites": [["Cs", "2d", "1/3", "2/3", 0.2431], ["Ag", "1a", 0, 0, 0], ["Al", "1b", 0, 0, 0.5], ["Cl", "6i", 0.1578, 0.8422, 0.7073]], "relaxed_in": "r²SCAN+rVV10", "starting_structure": "a calculated one from the Alexandria database"}, "values": {"sites": {"Cs": {"Vzz_1e21_V_per_m2": 5.29, "asymmetry": 0.0, "isotope": "133Cs", "quadrupole_coupling_size_MHz": 0.438, "highest_NQR_line_MHz": 0.094}, "Ag": {"Vzz_1e21_V_per_m2": -3.0, "asymmetry": 0.0}, "Al": {"Vzz_1e21_V_per_m2": 0.171, "asymmetry": 0.0, "isotope": "27Al", "quadrupole_coupling_size_MHz": 0.606, "highest_NQR_line_MHz": 0.182}, "Cl": {"Vzz_1e21_V_per_m2": 8.76, "asymmetry": 0.65, "Vzz_axis": "towards a neighbouring Al", "isotope": "35Cl", "quadrupole_coupling_size_MHz": 17.3, "highest_NQR_line_MHz": 9.24}}}, "ground_state": {"method": "r²SCAN+rVV10", "program": "dft", "energy_above_hull_meV_per_atom": 20, "magnetic_order": "none"}, "notes_on_the_results": {"notes": ["By Löwdin's projections, Cl's p orbital along the axis of Vzz holds 1.72 electrons, and the two across it 1.87 each on average. These counts move charge from anions to cations, so they compare only between sites with like neighbours, and to about 0.03 electron. In our tests an imbalance of under 0.2 electron followed the gradient poorly.", "The remaining notes are on the crystal's structure and ground state.", "Another structure of this formula, one from the Materials Project in space group Fm-3m, lies 16 meV per atom below the crystal."]}, "run_times": {"this_property": ["r²SCAN+rVV10 single point with electric field gradients (10 atoms, 162 k-points): 23 s on 4 vCPUs (Intel Xeon).", "r²SCAN+rVV10 single point (10 atoms, 162 k-points): 27 s on 4 vCPUs (Intel Xeon).", "Together these used 3.3 vCPU-minutes."]}}